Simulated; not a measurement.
{"formula": "Mo2Pd3Pt4", "space_group": "C2/m", "property": "orbital make-up of the electronic states", "method": {"name": "r²SCAN, with Löwdin's projections of the states", "program": "our DFT code", "known_error": "In our tests on 61 crystals, our DFT code and VASP agreed within 0.05 eV on a centre and 1 point on a share nine times in ten, but another choice of orbitals often changes a share by 10 to 60% of itself, and typically moves a centre by 0.1 eV, or by 0.3 for an early metal's d and 0.7 for a metal's p."}, "notes": ["Our DFT code projects the states on free atoms' orbitals, made orthogonal by Löwdin's method, and our own script averages over energy, so counts and shares are approximate.", "A shell's centre is the mean energy of the middle 80% of its filled states, over all its element's atoms, and its marks are the means around their 10% and 90% points. Its count includes its share of the bonds, so a formally empty shell has one too.", "Energies are from the Fermi level, and states are counted down to −12 eV, or −17 for Mo 4d. A shell may have gaps between its marks, so its centre is a mean and needn't be a level. Weight in a distant band can pull a mark far out, and the centre too.", "Densities of states are of both spins, and are converged to about 5%, except beside narrow peaks and in dips. Those at the Fermi level are averaged over about 0.1 eV, so beside a steep edge they take in its tail.", "The rest of the states lies in shells that aren't named, such as most elements' outer s, or in no orbital, as between the atoms. Most metals' empty p shells aren't projected on, so their neighbours' counts and shares take in part of that weight.", "These states are calculated without spin–orbit coupling, which would split Pt 5d."], "values": {"filled_shells": {"Mo 4d": {"electrons_per_atom": 5.1, "centre_eV": -3.18, "lower_mark_eV": -6.2, "upper_mark_eV": -0.5}, "Pd 4d": {"electrons_per_atom": 9.2, "centre_eV": -3.43, "lower_mark_eV": -5.8, "upper_mark_eV": -1.2}, "Pt 5d": {"electrons_per_atom": 8.9, "centre_eV": -3.85, "lower_mark_eV": -6.1, "upper_mark_eV": -1.3}}, "states_at_the_fermi_level_per_eV_per_atom": 0.57, "mean_states_per_eV_per_atom_in_ranges_from_the_fermi_level": {"−1.5 to 0 eV": 0.89, "−0.3 to 0 eV": 0.57, "0 to 0.3 eV": 0.59, "0 to 1.5 eV": 0.94}, "shares_at_the_fermi_level_percent": {"Mo 4d": 44, "Pt 5d": 27, "Pd 4d": 18, "the rest": 11}, "states_at_the_fermi_level_per_eV_per_atom_of_its_element": {"Mo 4d": 1.12, "Pd 4d": 0.31, "Pt 5d": 0.35}}, "structure": {"cell": {"a": 8.765, "b": 3.899, "c": 8.311, "beta": 108.17}, "sites": [["Mo", "4i", 0.3305, 0, 0.7718], ["Pd", "2a", 0, 0, 0], ["Pd", "4i", 0.3287, 0, 0.442], ["Pt", "4i", 0.0011, 0, 0.3265], ["Pt", "4i", 0.3324, 0, 0.108]], "relaxed_in": "r²SCAN", "starting_structure": "a calculated one from the Alexandria database"}, "ground_state": {"method": "r²SCAN", "program": "our DFT code", "energy_above_hull_meV_per_atom": 27, "magnetic_order": "none"}, "notes_on_the_results": {"notes": ["Within 1.5 eV of the Fermi level the density of states, per eV and atom and averaged over about 0.1 eV, is highest (1.34) at +0.95 eV. Within 1.5 eV of the Fermi level it is lowest (0.55) at −0.10 eV."]}, "run_times": {"this_property": ["Our DFT code, r²SCAN single point with density of states (9 atoms, 500 k-points, 3,249-point k-mesh for the density of states): 53 s on 16 vCPUs (AMD EPYC)."]}}